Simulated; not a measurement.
{"material": "amorphous SiO₂/largely crystalline HfO₂ with an oxide layer of 50% Dy and 50% Zr, at 10.9×10¹⁴ cations/cm²", "family": "thinner and thicker dipole layers between amorphous silica and largely crystalline hafnia", "design": {"dopant": "Dy", "codopant": "Zr", "share": 50, "cations": 12}, "added_cations_1e14_per_cm2": {"Dy": 5.44, "Zr": 5.44}, "method": "Learned potentials made this structure. NEP89 quenched the two films, and PET-MAD relaxed them, and then, with every mass set to 25 u, melted the middle of the stack at 5000 K, held it at 3200 K for 4.5 ps, cooled it to 1400 K in 9 ps and then to 100 K, and relaxed it. r²SCAN in our DFT code at 500 eV (PAW, Γ point, dipole correction) then relaxed it for up to 12 steps, towards 0.12 eV/Å. Atoms tagged 0 stayed where the potentials put them, and those tagged 2 moved as one body. The undoped stacks' and crystalline oxides' values were calculated beforehand in our DFT code, with the same PAW files. A threshold shift is the vacuum step of a blank, which is the same stack with a layer of HfO₂, less this stack's. The learned potential is poor for open 4f shells, so it melted Y in place of Dy, and only the DFT relaxation tells the two apart. There Dy is trivalent, with its 4f electrons held in the core, so their levels are left out of the gap. The blank's layer has as many cations as this one. What HSE06 adds to the blank is taken from a blank with eight. No cell was tested for whether bonds still join the silica to the hafnia.", "check_against_measurements": "At this dose the method failed its check. With La, Al and Y, mean shifts from the blank were 0.37 V off, where predicting no shift gives 0.29, though the three came out in the measured order. From the stack with no layer, which wasn't the check's zero, they were 0.20 V off. The measured values were interpolated or scaled from other doses, and the other elements and quantities are unchecked at this one. Measured with Dy alone, in other stacks: about −0.25 V from a 1 nm cap, of which an unknown share reached the interface (Van Elshocht et al., Journal of Vacuum Science and Technology B 27, 209, 2009). No measured shift was compared for Zr.", "limits": "There is no silicon channel, gate metal or fixed charge, and the layer was put at the interface by hand. The potentials have no explicit long-range electrostatics. PET-MAD's energies favour large dipoles more than r²SCAN's do, so it probably exaggerates differences between layers. The slab's free faces can set its gap. The melt's height is fixed by an assumed volume for each oxide, which the added thickness mostly repeats.", "note": "This is one small glass. Its step scatters from glass to glass by 0.6 to 1.2 V, depending on the layer, so only the mean of many is a prediction. A state's shares are as our DFT code divides it among the atoms, and another division would give other shares.", "caution": "Some of these results are doubtful; see the notes after them.", "zero_of_the_shifts": "The blank only adds HfO₂ to HfO₂, which should shift nothing, yet its vacuum step lies 0.41 ± 0.05 V from that of the stack with no layer, for an unknown cause. So the zero of these shifts is unsure by about that much, and those from the blank were mostly more negative than the measured ones. This layer's mean shift is negative from the blank and positive from the stack with no layer, so the calculation doesn't show which way it moves a threshold.", "threshold_shift_of_all_cells_V": {"mean": -0.297, "standard_error": 0.068, "cells": 128, "mean_from_the_stack_with_no_layer": 0.113}, "r2SCAN": {"vacuum_step_hafnia_less_silica_eV": -1.024, "slab_gap_eV": 4.158, "highest_filled_state_shares": {"Si": 0.0, "O": 0.95, "Hf": 0.01, "Dy": 0.03, "Zr": 0.01}, "lowest_empty_state_shares": {"Si": 0.05, "O": 0.44, "Hf": 0.1, "Dy": 0.03, "Zr": 0.37}, "threshold_shift_V": -0.738, "largest_force_left_eV_per_angstrom": 0.094, "dopants": {"Dy": {"effective_coordination_number": 5.38, "oxygen_bond_angstrom": 2.249, "share_of_its_oxygens_on_Si": 0.21, "share_of_its_oxygens_on_Hf": 0.46}, "Zr": {"effective_coordination_number": 4.66, "oxygen_bond_angstrom": 2.058, "share_of_its_oxygens_on_Si": 0.22, "share_of_its_oxygens_on_Hf": 0.52}}, "Si_O_Si_bridges": 43, "oxygens_on_one_Si": 10, "O_O_bonds": 0}, "structure_from_the_learned_potentials": {"cell_angstrom": [10.5, 10.5, 30.0], "elements": "Si O O Si O O O O O O O O O O Si O O O O Si O Si O Si O O O Si O O Si O Si Si O O O O O Si O O Si Si Si Si Si O O O O O O Si Si O O O Si Si Si Si O O O O O O Si Si O O O O Hf O O Hf Hf O O Hf O O O O O Hf Hf O O Hf Hf O O Hf O O O O O Hf O O O Hf Hf Hf O O Hf O O O Hf O O O O O O O O Hf O Hf Hf Hf Hf O O O O O O O O Hf Hf Hf Hf O O O O O O Dy O Zr Zr O O Dy Zr O O Dy O Dy O O O O O Dy Zr O O O O Zr Zr O O Dy O", "tags": "100111110011010010000000101011011001100100010100000110010011110011111001221221222221111112221121211121212221121212221122112211212111221212221111111111111111111111111111111111111", "positions_angstrom": [[6.047, 4.574, 9.318], [6.033, 1.217, 6.05], [3.886, 8.082, 8.366], [4.99, 5.139, 12.132], [1.882, 10.354, 11.332], [1.039, 4.879, 12.087], [10.254, 10.086, 10.024], [6.607, 3.098, 8.841], [4.447, 2.524, 7.777], [1.002, 2.716, 5.013], [2.636, 2.092, 12.497], [8.002, 1.516, 10.358], [8.086, 0.843, 7.736], [0.916, 7.91, 9.167], [3.244, 1.565, 8.306], [6.092, 9.52, 7.582], [4.348, 6.645, 12.255], [9.304, 9.105, 7.785], [6.905, 5.936, 5.779], [1.547, 9.244, 5.617], [5.449, 5.414, 8.029], [9.769, 4.477, 8.246], [0.288, 3.91, 7.146], [2.596, 6.413, 5.74], [6.793, 7.434, 11.519], [10.462, 9.365, 5.338], [8.515, 8.291, 9.952], [6.982, 0.121, 6.752], [1.67, 6.645, 17.185], [4.962, 4.597, 10.547], [2.14, 1.703, 5.628], [8.685, 4.897, 19.066], [7.53, 6.011, 11.421], [4.805, 9.402, 8.553], [7.857, 9.764, 5.684], [9.138, 3.064, 8.664], [9.11, 6.008, 11.814], [8.753, 5.523, 7.556], [1.642, 5.239, 5.142], [3.055, 0.962, 11.438], [5.622, 3.816, 5.877], [9.032, 7.354, 5.721], [8.516, 5.862, 5.992], [8.777, 1.997, 11.689], [4.952, 2.414, 6.226], [0.291, 10.294, 11.521], [9.152, 8.893, 6.15], [4.192, 6.049, 5.72], [2.104, 0.169, 5.076], [2.278, 7.878, 5.035], [9.487, 4.816, 5.131], [3.103, 1.7, 9.932], [0.063, 8.154, 15.07], [5.515, 5.344, 6.393], [2.284, 7.912, 8.117], [5.704, 9.195, 9.95], [2.138, 6.531, 7.295], [2.01, 1.713, 7.264], [9.934, 8.738, 9.214], [0.918, 9.092, 14.022], [10.181, 4.883, 11.244], [7.906, 2.09, 8.846], [3.814, 0.082, 8.144], [1.738, 9.137, 7.22], [10.393, 5.056, 9.636], [0.016, 9.154, 12.637], [4.295, 4.163, 13.198], [4.255, 10.492, 12.009], [7.155, 8.831, 10.754], [0.465, 4.179, 5.556], [3.65, 2.209, 5.278], [7.388, 9.88, 11.93], [7.264, 10.118, 24.92], [2.016, 3.107, 24.938], [7.599, 8.35, 20.878], [2.016, 10.112, 24.926], [4.459, 6.604, 24.987], [2.248, 8.359, 20.872], [5.888, 3.108, 23.446], [9.703, 3.111, 24.984], [7.263, 3.115, 24.914], [0.643, 10.113, 23.454], [9.705, 6.614, 24.978], [6.549, 3.195, 17.611], [5.977, 1.585, 15.354], [8.641, 10.182, 21.034], [9.293, 6.589, 17.405], [4.986, 3.329, 19.115], [7.517, 4.801, 20.848], [2.015, 6.614, 24.936], [4.459, 3.102, 24.982], [0.645, 3.114, 23.463], [2.229, 4.903, 20.83], [6.188, 5.073, 19.266], [10.028, 4.862, 23.168], [5.486, 8.453, 16.386], [2.052, 8.36, 22.974], [0.861, 10.016, 21.327], [5.849, 1.369, 19.36], [8.623, 2.226, 15.957], [7.3, 8.362, 22.969], [9.993, 6.56, 19.4], [10.026, 8.364, 23.162], [8.612, 3.026, 20.94], [2.055, 4.865, 22.981], [8.558, 8.363, 24.551], [3.308, 1.355, 24.559], [7.434, 1.404, 20.791], [8.696, 6.584, 20.981], [7.302, 4.87, 22.965], [5.04, 9.98, 19.518], [4.459, 10.105, 24.984], [8.86, 8.414, 19.183], [9.705, 10.113, 24.977], [8.555, 1.362, 24.548], [7.299, 1.363, 22.962], [8.6, 1.127, 18.876], [6.112, 3.196, 21.23], [10.027, 1.366, 23.164], [4.772, 1.356, 23.163], [3.428, 6.686, 21.1], [3.533, 8.779, 16.334], [4.777, 4.859, 23.171], [3.308, 8.354, 24.56], [0.894, 4.978, 19.314], [4.852, 6.656, 19.612], [8.555, 4.862, 24.551], [10.074, 10.089, 19.539], [5.889, 10.108, 23.452], [0.974, 3.168, 21.316], [6.122, 10.096, 21.273], [8.05, 10.08, 15.779], [2.052, 1.367, 22.974], [4.775, 8.356, 23.169], [2.797, 4.068, 15.242], [7.265, 6.614, 24.93], [6.154, 8.297, 19.472], [0.646, 6.613, 23.459], [5.894, 6.609, 23.457], [3.311, 4.856, 24.564], [2.123, 1.396, 20.901], [3.388, 2.841, 20.398], [0.868, 1.183, 19.381], [6.146, 6.579, 21.324], [0.073, 9.745, 17.406], [0.914, 6.608, 21.286], [5.356, 6.649, 17.452], [5.016, 3.52, 15.501], [3.376, 10.272, 20.669], [1.972, 8.448, 17.428], [4.144, 8.565, 12.834], [3.977, 3.13, 17.434], [7.333, 7.51, 16.202], [2.194, 4.506, 17.32], [7.129, 1.357, 17.087], [3.549, 8.354, 19.066], [0.916, 8.324, 19.352], [0.171, 1.519, 15.927], [7.075, 4.758, 15.568], [8.577, 3.655, 14.314], [1.114, 0.031, 14.69], [7.347, 5.353, 9.942], [0.666, 3.022, 17.35], [9.288, 3.546, 11.618], [5.797, 10.071, 17.525], [6.941, 0.134, 13.9], [9.162, 8.467, 16.45], [7.847, 2.015, 13.024], [2.38, 8.462, 13.603], [3.592, 5.041, 19.218], [5.443, 8.886, 14.327], [2.022, 3.703, 13.439], [7.315, 5.684, 17.301], [0.24, 3.172, 14.335], [6.645, 5.119, 12.484], [10.118, 3.077, 19.27], [10.117, 1.168, 12.014]]}, "structure_after_r2SCAN": {"cell_angstrom": [10.5, 10.5, 30.0], "elements": "Si O O Si O O O O O O O O O O Si O O O O Si O Si O Si O O O Si O O Si O Si Si O O O O O Si O O Si Si Si Si Si O O O O O O Si Si O O O Si Si Si Si O O O O O O Si Si O O O O Hf O O Hf Hf O O Hf O O O O O Hf Hf O O Hf Hf O O Hf O O O O O Hf O O O Hf Hf Hf O O Hf O O O Hf O O O O O O O O Hf O Hf Hf Hf Hf O O O O O O O O Hf Hf Hf Hf O O O O O O Dy O Zr Zr O O Dy Zr O O Dy O Dy O O O O O Dy Zr O O O O Zr Zr O O Dy O", "tags": "100111110011010010000000101011011001100100010100000110010011110011111001221221222221111112221121211121212221121212221122112211212111221212221111111111111111111111111111111111111", "positions_angstrom": [[6.055, 4.555, 9.279], [6.033, 1.217, 6.05], [3.886, 8.082, 8.366], [4.889, 5.162, 11.992], [1.975, 10.301, 11.343], [0.988, 5.023, 11.953], [10.35, 10.132, 9.917], [6.631, 3.099, 8.787], [4.447, 2.524, 7.777], [1.002, 2.716, 5.013], [2.536, 2.121, 12.464], [8.02, 1.498, 10.306], [8.086, 0.843, 7.736], [0.939, 7.907, 9.179], [3.244, 1.565, 8.306], [6.092, 9.52, 7.582], [4.243, 6.674, 12.024], [9.304, 9.105, 7.785], [6.905, 5.936, 5.779], [1.547, 9.244, 5.617], [5.449, 5.414, 8.029], [9.769, 4.477, 8.246], [0.288, 3.91, 7.146], [2.596, 6.413, 5.74], [6.764, 7.462, 11.475], [10.462, 9.365, 5.338], [8.552, 8.314, 9.96], [6.982, 0.121, 6.752], [1.312, 6.78, 16.932], [4.924, 4.549, 10.449], [2.14, 1.703, 5.628], [8.293, 5.081, 18.617], [7.463, 6.034, 11.381], [4.805, 9.402, 8.553], [7.857, 9.764, 5.684], [9.166, 3.059, 8.665], [9.027, 6.028, 11.817], [8.753, 5.523, 7.556], [1.642, 5.239, 5.142], [3.066, 1.038, 11.432], [5.622, 3.816, 5.877], [9.032, 7.354, 5.721], [8.516, 5.862, 5.992], [8.81, 2.011, 11.613], [4.952, 2.414, 6.226], [0.341, 10.351, 11.424], [9.152, 8.893, 6.15], [4.192, 6.049, 5.72], [2.104, 0.169, 5.076], [2.278, 7.878, 5.035], [9.487, 4.816, 5.131], [3.063, 1.728, 9.916], [-0.075, 8.349, 15.053], [5.515, 5.344, 6.393], [2.284, 7.912, 8.117], [5.671, 9.193, 9.952], [2.138, 6.531, 7.295], [2.01, 1.713, 7.264], [9.96, 8.749, 9.201], [0.78, 9.165, 13.904], [10.098, 4.946, 11.185], [7.924, 2.093, 8.818], [3.814, 0.082, 8.144], [1.738, 9.137, 7.22], [10.354, 5.135, 9.596], [-0.091, 9.24, 12.51], [4.177, 4.195, 13.027], [4.337, 10.663, 11.995], [7.163, 8.845, 10.723], [0.465, 4.179, 5.556], [3.65, 2.209, 5.278], [7.402, 9.935, 11.834], [6.825, 10.319, 24.432], [1.577, 3.308, 24.45], [7.153, 8.543, 20.371], [1.577, 10.313, 24.438], [4.02, 6.805, 24.499], [1.827, 8.557, 20.374], [5.449, 3.308, 22.958], [9.264, 3.312, 24.496], [6.824, 3.316, 24.426], [0.204, 10.314, 22.966], [9.266, 6.815, 24.49], [6.137, 3.424, 17.207], [5.665, 1.861, 14.972], [8.205, 10.338, 20.582], [8.968, 6.748, 16.953], [4.595, 3.512, 18.725], [7.119, 5.005, 20.391], [1.577, 6.815, 24.448], [4.02, 3.303, 24.494], [0.206, 3.314, 22.975], [1.819, 5.075, 20.381], [5.793, 5.277, 18.852], [9.589, 5.063, 22.68], [5.052, 8.559, 16.07], [1.613, 8.561, 22.486], [0.436, 10.21, 20.854], [5.449, 1.554, 18.905], [8.328, 2.39, 15.75], [6.861, 8.562, 22.481], [9.647, 6.741, 18.916], [9.588, 8.564, 22.674], [8.171, 3.229, 20.499], [1.616, 5.066, 22.493], [8.119, 8.563, 24.063], [2.869, 1.556, 24.071], [7.015, 1.59, 20.328], [8.279, 6.822, 20.447], [6.863, 5.071, 22.477], [4.603, 10.161, 19.04], [4.02, 10.306, 24.496], [8.417, 8.664, 18.574], [9.266, 10.313, 24.489], [8.116, 1.563, 24.06], [6.86, 1.564, 22.474], [8.165, 1.344, 18.493], [5.68, 3.396, 20.755], [9.588, 1.566, 22.676], [4.333, 1.556, 22.675], [2.986, 6.868, 20.652], [3.113, 8.897, 15.974], [4.338, 5.059, 22.683], [2.869, 8.555, 24.072], [0.472, 5.135, 18.886], [4.408, 6.847, 19.16], [8.116, 5.063, 24.063], [9.658, 10.309, 19.106], [5.45, 10.309, 22.964], [0.512, 3.358, 20.846], [5.683, 10.253, 20.781], [7.59, 10.264, 15.415], [1.613, 1.568, 22.486], [4.336, 8.557, 22.681], [2.559, 4.452, 14.945], [6.826, 6.814, 24.442], [5.748, 8.471, 18.915], [0.207, 6.814, 22.971], [5.455, 6.809, 22.969], [2.872, 5.056, 24.076], [1.694, 1.604, 20.432], [2.953, 3.07, 20.011], [0.436, 1.389, 18.924], [5.721, 6.819, 20.85], [-0.417, 10.106, 17.01], [0.478, 6.831, 20.787], [4.892, 6.699, 16.994], [4.751, 3.788, 15.254], [2.936, 10.507, 20.164], [1.432, 8.612, 16.854], [3.849, 8.58, 12.551], [3.567, 3.216, 17.075], [6.927, 7.706, 15.951], [1.84, 4.66, 16.968], [6.733, 1.53, 16.712], [3.168, 8.538, 18.666], [0.481, 8.554, 18.85], [-0.143, 1.573, 15.674], [6.827, 4.94, 15.231], [8.332, 3.769, 14.097], [1.069, 0.103, 14.542], [7.328, 5.364, 9.907], [0.325, 3.182, 16.956], [9.225, 3.592, 11.512], [5.336, 10.285, 17.071], [6.408, 0.315, 13.528], [8.676, 8.713, 16.236], [7.835, 1.994, 12.9], [2.153, 8.373, 13.441], [3.203, 5.201, 18.805], [5.094, 8.913, 14.031], [1.797, 3.773, 13.291], [6.957, 5.841, 16.955], [0.016, 3.238, 14.09], [6.539, 5.137, 12.398], [9.688, 3.267, 18.823], [10.226, 1.275, 11.846]]}, "notes_on_the_results": {"known_limit": "Where our DFT code holds a lanthanide's 4f shell in the core, it uses pslibrary's PAW files with an added f projector. That projector was set by agreement with VASP, so a repeat in VASP isn't wholly independent. "}, "run_times": ["melt and quench of 2 cells with the learned potential PET-MAD, 64 runs (177 atoms): 2,281 to 5,021 s each on 4 vCPUs (AMD EPYC, Intel Xeon).", "r²SCAN relaxation in our DFT code, 128 runs (177 atoms): 111 to 1,542 s each on 16 vCPUs (AMD EPYC, Intel Xeon).", "HSE06 single point in our DFT code, 4 runs (177 atoms): 526 to 774 s each on 16 vCPUs (AMD EPYC)."]}